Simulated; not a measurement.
{"property": "core-level binding energies and their shifts (XPS)", "surface": "bare Cu(111)", "species": "HfBr4 (hafnium tetrabromide), adsorbed whole. Its Hf is bonded to 3 Cu of the surface; 2 of its Br are each bonded to 1 Cu of the surface; 2 of its Br are each bonded to 2 Cu of the surface.", "structure_from": "r²SCAN+rVV10 in our DFT code relaxed it, after a search with a learned potential. It's the lowest structure found in which the adsorbate stays whole, and its reactions, which may lead lower, weren't searched for. In that functional it lies at -1.78 eV from the clean slab and the free adsorbate.", "series": ["Core levels after adsorption of compounds of Hf on bare Cu(111), changing the ligands", "Core levels after adsorption of the compounds MBr4 on bare Cu(111), changing the central atom M", "Core levels after adsorption of HfBr4 on the close-packed faces of bare metals, changing the metal", "Core levels after adsorption of HfBr4 on the metals, nitrides and oxides that meet in selective deposition, changing the surface"], "slab": "The slab was cut from the bulk crystal, with 4 atomic layers. The lowest 2 are held at the bulk's places. Here its cell has 64 Cu, Hf and 4 Br in all, on 0.88 nm², which makes 1.14 of the added species per nm².", "definition": "A binding energy is the energy that takes one electron out of that atom's core shell, with the other electrons relaxed and the nuclei held, as in the main line of an X-ray photoelectron spectrum (XPS). It counts from the Fermi level. For a shift from a gas, the clean face's work function is added. A shift is this line less the other, so that a positive one is a higher binding energy. Its initial-state part is the change in the depth of the shell's Kohn–Sham level without a hole, and its final-state part is the rest, which is negative where the hole is better screened. Satellites, multiplets and vibrations are left out.", "method": "Plane-wave PAW DFT in VASP 6.6.1, in r²SCAN, RPBE and PBEsol, all on that one structure, with a cutoff of 450 eV, real-space projectors, Gaussian smearing of 0.15 eV, a shifted 4×4 mesh, and the Coulomb kernel cut off across the vacuum. The PAW files are Cu, Hf_sv_GW and Br_GW. Each energy is the difference of two self-consistent total energies, with and without the hole (ΔSCF). The hole is spherical and has no spin, and the rest of the core is frozen. The runs have no spin. The electron goes to the Fermi level. Our own classical correction, for a charge and its mirror image with the calculated dipole, takes out the repulsion of the hole's periodic images. Charges are Bader's, from critic2, and count the hole's own. They're only a rough guide to a shift, since a hole makes its atom's basin swell, and the border between two atoms of one element moves easily. So a species' gain of Bader electrons overstates what the hole draws from the slab, most of all where its atom is bonded to the surface. A bond here is a distance within about 0.4 Å of the sum of two covalent radii.", "scale": "The calculation gives only differences, so each functional is made to match one measured line of each element, which no shift depends on: Hf 4f7/2 at 14.2 eV from the Fermi level in hafnium (as given by the X-Ray Data Booklet); Br 3d5/2 at 77.36 eV in HBr gas (as given by Beach, 1985); Cu 2p3/2 at 932.7 eV from the Fermi level in copper (as given by the X-Ray Data Booklet).", "known_errors": "Our lab check was on faces of metals, clean and with atoms or small molecules. r²SCAN missed 19 measured shifts of the substrate's own top atoms by 0.07 eV on average, or 20% of their mean size (RPBE by 0.06 eV and PBEsol by 0.06 eV), and by 0.1 at most, and had the right sign in 15 of the 15 of 0.2 eV or more. It missed 34 binding energies by 0.20 eV on average, or 0.05% (RPBE by 0.26 eV and PBEsol by 0.27 eV), and by 0.7 at most. In a change of those from one species or surface to another it missed by 0.29 eV, or 23% of the changes' mean size. That met our own marks. It had no case like this one, with such a species on this sort of substrate, so these values' errors may be larger. A transition metal's own line in a compound is less sure: r²SCAN missed 6 measured shifts of Ti, Cr, Fe and Co between gases by 0.45 eV on average, or 18% (HSE06 by 0.30 eV). The scale of Hf is set in a metallic crystal, and carries over to other materials less well. On such scales r²SCAN's binding energies of gases were off from measurements by -0.1 to +0.1 eV for Sn, -1.2 to -0.3 eV for Ti, -1.1 to -0.3 eV for Cr, +0.3 to +0.4 eV for Fe and +0.2 to +0.9 eV for Co (at most 0.3%), and no other element was tested. A distance between such a line and another element's has that error too, and shifts between like compounds should be surer. On the molecules by which we chose the PAW files, r²SCAN's shifts differed on average from those of all-electron PySCF, whose whole core relaxes, by 0.04 eV for Hf (2%; 3 molecules; 0.25 eV in the final-state part alone), 0.08 eV for Br (3%; 4 molecules; 0.01 eV in the final-state part alone) and 0.09 eV for Cu (16%; 3 molecules; 0.10 eV in the final-state part alone). In tests on Al, Cu or Ru, a line moved by 0.02 eV on average and 0.07 at most with the holes twice as far apart, at the same coverage (6 holes, in PBEsol); by 0.01 eV on average and 0.02 at most with a finer k-mesh (6 holes, in PBEsol); by 0.04 eV on average and 0.14 at most with a cutoff of 600 eV and exact projectors (6 holes, in r²SCAN). At the top of a tall species the holes' distance moved one by 0.11 eV. No thicker slab of a metal was tested. No shift of a surface species from a free molecule was checked against measurements, and such a one also has the error of the face's vacuum level. The lines are for this coverage, and include the field of the species in the other cells. In three PBEsol tests outside metals, a quarter of the coverage moved a line by 0.14 to 0.37 eV, or 14 to 27% of the species' change to the vacuum level. A line also depends on its structure: bonds 0.02 Å shorter moved one molecule's Hf 4f by 0.22 eV.", "substrate": {"about": "Its own lines are of a hole in a supercell of 64 atoms of the bulk crystal, at the slab's calculated lattice. The scales' crystals have lattices of their own, so even a pure metal's line can differ a little from the one that sets its scale.", "binding_energy_eV": {"Cu 2p3/2": {"r²SCAN": 932.8, "RPBE": 932.81, "PBEsol": 932.81}}, "clean_face's_work_function_eV": {"r²SCAN": 4.85, "RPBE": 4.61, "PBEsol": 4.92}, "work_function_with_the_species_in_r²SCAN_eV": 4.77}, "lines": [{"line": "Hf 4f7/2", "atom": "Hf1", "which_is": "Hf in HfBr4, bonded to 4 Br, and to 3 Cu of the surface", "atoms_like_it_with_itself": 1, "bond_lengths_ang": {"Br": [2.6, 2.6, 2.62, 2.63], "surface Cu": [2.42, 3.22, 3.23]}, "height_over_the_clean_face's_outermost_heavy_atom_ang": 2.2, "binding_energy_eV": {"r²SCAN": 15.93, "RPBE": 15.78, "PBEsol": 15.72}, "shifts": [{"from": "free HfBr4's Hf bonded to 4 Br", "eV": {"r²SCAN": -3.1, "RPBE": -3.09, "PBEsol": -2.86}, "initial-state_part_in_r²SCAN_eV": -0.24, "final-state_part_in_r²SCAN_eV": -2.86}], "in_r²SCAN": {"bader_charge_without_and_with_the_hole_e": [1.95, 1.56], "species'_gain_of_bader_electrons_with_the_hole": 1.16, "correction_for_the_hole's_images_already_included_eV": 0.0}}, {"line": "Br 3d5/2", "atom": "Br2", "which_is": "Br in HfBr4, bonded to Hf, and to 2 Cu of the surface", "atoms_like_it_with_itself": 2, "bond_lengths_ang": {"Hf": [2.62], "surface Cu": [2.79, 2.87]}, "height_over_the_clean_face's_outermost_heavy_atom_ang": 2.5, "binding_energy_eV": {"r²SCAN": 69.03, "RPBE": 69.09, "PBEsol": 69.05}, "shifts": [{"from": "free HfBr4's Br bonded to Hf", "eV": {"r²SCAN": -2.3, "RPBE": -2.39, "PBEsol": -2.21}, "initial-state_part_in_r²SCAN_eV": 0.18, "final-state_part_in_r²SCAN_eV": -2.48}], "in_r²SCAN": {"bader_charge_without_and_with_the_hole_e": [-0.56, -0.01], "species'_gain_of_bader_electrons_with_the_hole": 0.63, "correction_for_the_hole's_images_already_included_eV": -0.02}}, {"line": "Br 3d5/2", "atom": "Br3", "which_is": "Br in HfBr4, bonded to Hf, and to Cu of the surface", "atoms_like_it_with_itself": 2, "bond_lengths_ang": {"Hf": [2.6], "surface Cu": [2.61]}, "height_over_the_clean_face's_outermost_heavy_atom_ang": 2.7, "binding_energy_eV": {"r²SCAN": 68.99, "RPBE": 69.06, "PBEsol": 69.01}, "shifts": [{"from": "free HfBr4's Br bonded to Hf", "eV": {"r²SCAN": -2.33, "RPBE": -2.43, "PBEsol": -2.26}, "initial-state_part_in_r²SCAN_eV": 0.01, "final-state_part_in_r²SCAN_eV": -2.34}], "in_r²SCAN": {"bader_charge_without_and_with_the_hole_e": [-0.56, 0.01], "species'_gain_of_bader_electrons_with_the_hole": 0.64, "correction_for_the_hole's_images_already_included_eV": -0.02}}, {"line": "Cu 2p3/2", "atom": "Cu4", "which_is": "surface Cu bonded to 9 Cu, and to Br and Hf of the species", "atoms_like_it_with_itself": 2, "bond_lengths_ang": {"Cu": "2.52 to 2.63", "species Br": [2.61], "species Hf": [3.23]}, "height_over_the_clean_face's_outermost_heavy_atom_ang": 0.1, "binding_energy_eV": {"r²SCAN": 932.62, "RPBE": 932.62, "PBEsol": 932.62}, "shifts": [{"from": "the substrate's own line", "eV": {"r²SCAN": -0.18, "RPBE": -0.19, "PBEsol": -0.19}, "initial-state_part_in_r²SCAN_eV": -0.24, "final-state_part_in_r²SCAN_eV": 0.06}], "in_r²SCAN": {"bader_charge_without_and_with_the_hole_e": [0.08, 0.58], "correction_for_the_hole's_images_already_included_eV": 0.0}}, {"line": "Cu 2p3/2", "atom": "Cu5", "which_is": "surface Cu bonded to 9 Cu, and to Br of the species", "atoms_like_it_with_itself": 4, "bond_lengths_ang": {"Cu": "2.51 to 2.54", "species Br": [2.85]}, "height_over_the_clean_face's_outermost_heavy_atom_ang": 0.0, "binding_energy_eV": {"r²SCAN": 932.63, "RPBE": 932.62, "PBEsol": 932.62}, "shifts": [{"from": "the substrate's own line", "eV": {"r²SCAN": -0.17, "RPBE": -0.19, "PBEsol": -0.19}, "initial-state_part_in_r²SCAN_eV": -0.33, "final-state_part_in_r²SCAN_eV": 0.16}], "in_r²SCAN": {"bader_charge_without_and_with_the_hole_e": [0.05, 0.55], "correction_for_the_hole's_images_already_included_eV": 0.0}}, {"line": "Cu 2p3/2", "atom": "Cu6", "which_is": "surface Cu bonded to 9 Cu, and to Hf of the species", "atoms_like_it_with_itself": 1, "bond_lengths_ang": {"Cu": "2.36 to 2.54", "species Hf": [2.42]}, "height_over_the_clean_face's_outermost_heavy_atom_ang": -0.3, "binding_energy_eV": {"r²SCAN": 933.37, "RPBE": 933.35, "PBEsol": 933.34}, "shifts": [{"from": "the substrate's own line", "eV": {"r²SCAN": 0.57, "RPBE": 0.54, "PBEsol": 0.53}, "initial-state_part_in_r²SCAN_eV": 0.86, "final-state_part_in_r²SCAN_eV": -0.29}], "in_r²SCAN": {"bader_charge_without_and_with_the_hole_e": [-0.41, 0.05], "correction_for_the_hole's_images_already_included_eV": 0.0}}], "agreement_of_the_functionals": {"shifts_whose_sign_they_agree_on": 6, "shifts_whose_sign_they_disagree_on": 0, "their_mean_span": "0.11 eV, or 8% of the shifts' mean size"}, "clean_face's_top_atoms'_binding_energies_in_r²SCAN_eV": ["Cu bonded to 9 Cu, 0.0 Å deep: 932.48", "Cu bonded to 12 Cu, 2.0 Å deep: 932.77"], "structure": {"about": "In Å, with z along the outward normal. The atoms with lines are numbered, and the rest of the species and the slab's nearest atoms follow.", "cell_ang": [[10.07, 0.0, 0.0], [-5.035, 8.721, 0.0], [0.0, 0.0, 19.0]], "atoms": ["Hf1 0.00 0.00 0.00", "Br2 -2.28 1.25 0.38", "Br3 1.23 2.21 0.58", "Cu4 1.24 2.19 -2.04", "Cu5 1.26 -2.17 -2.15", "Cu6 -0.01 0.02 -2.42", "Br -1.22 -2.22 0.58", "Br 2.28 -1.26 0.35", "Cu 1.30 0.76 -4.24", "Cu 0.00 -1.49 -4.24", "Cu -1.28 0.75 -4.26", "Cu 1.26 -3.62 -4.20", "Cu 2.51 -4.34 -2.20", "Cu 2.52 -1.44 -4.20", "Cu 2.52 0.01 -2.14", "Cu -0.01 -4.35 -2.18", "Cu -1.26 -2.16 -2.04", "Cu -0.01 4.38 -2.18", "Cu 3.79 -2.18 -2.17", "Cu 3.77 2.20 -2.18", "Cu 2.50 4.38 -2.19", "Cu -1.28 2.20 -2.14", "Cu -2.53 0.03 -2.12", "Cu 0.01 2.90 -4.16", "Cu 2.51 2.92 -4.19", "Cu 1.22 -6.51 -2.18", "Cu -2.49 -1.44 -4.16", "Cu -1.26 -3.61 -4.19", "Cu 3.78 -3.63 -4.21"]}, "run_times": ["the ground state of a slab in VASP, in PBEsol and then RPBE and then r²SCAN (69 atoms): 2,206 s on 16 vCPUs (AMD EPYC).", "a core hole of a slab in VASP, in PBEsol and then RPBE and then r²SCAN, 6 runs (69 atoms): 1,740 to 5,082 s each on 16 vCPUs (AMD EPYC, Intel Xeon)."]}